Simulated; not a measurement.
{"formula": "SrAcNiO4", "space_group": "I4mm", "property": "band gap", "method": {"name": "HSE06, without phonons or spin–orbit coupling", "program": "dft", "known_error": "In our tests HSE06 and r²SCAN disagreed on which magnets are half-metals, as on Co₂MnSi and Co₂FeSi, and we have no test of one spin's gap against measurement."}, "notes": ["HSE06 exaggerates a metal's splitting of the spins, and can make a half-metal of one that really has no such gap, or no moments.", "The calculation keeps the crystal's symmetry, so it could miss a gap that needs orbitals or charges to order, or atoms to pair.", "The remaining notes are on the crystal's structure and ground state.", "r²SCAN+U can choose the wrong magnetic order, or give one to a crystal that really has none."], "caution": "The crystal's structure or ground state is in some doubt; see the notes after the results.", "structure": {"cell": {"a": 3.88, "c": 12.662}, "sites": [["Sr", "2a", 0, 0, 0], ["Ni", "2a", 0, 0, 0.3682], ["Ac", "2a", 0, 0, 0.722], ["O", "2a", 0, 0, 0.2004], ["O", "2a", 0, 0, 0.5268], ["O", "4b", 0, 0.5, 0.3609]], "relaxed_in": "r²SCAN+U (U = 2.4 eV on Ni)", "starting_structure": "a calculated one from the Alexandria database"}, "values": {"band_gap_eV": 0.0, "gap_of_one_spin_eV": 3.55, "sizes_of_the_largest_moments_within_atomic_spheres_μB": {"Ni": 1.21}}, "ground_state": {"method": "r²SCAN+U", "program": "dft", "energy_above_hull_meV_per_atom": 0, "band_gap_eV": 0.0, "band_gap_with_spin_orbit_eV": 0.0, "magnetic_order": "ferromagnetic", "kind_of_order_is_decided_in_this_method": false}, "notes_on_the_results": {"notes": ["It is a half-metal in HSE06: the minority spin has a gap of 3.55 eV, with the Fermi level about 1.5 eV above the gap's lower edge.", "In r²SCAN+U it is a half-metal too.", "The remaining notes are on the crystal's structure and ground state.", "The magnetic order is undecided, since the lowest states are too close to rank with confidence.", "The Ni ions lie on a symmetry axis and, by a rough count from the net moment, may have their d level partly filled, and no run started from a Jahn–Teller distortion that alternates from ion to ion. So r²SCAN+U could have missed a gap that needs such a distortion, or an order of the orbitals or charges.", "The crystal comes out as a metal with its U, which suits insulators: a U favours moments, and an order of charges or orbitals that would open a gap can be missed."]}, "run_times": {"this_property": ["HSE06 single point with band energies, 2 runs (7 atoms, 147 k-points, bands at 7 k-points, spin-polarised): 54 to 64 s each on 16 vCPUs (Intel Xeon).", "PBEsol+U single point, 2 runs (7 atoms, 32 k-points, spin-polarised): 7 to 13 s each on 4 vCPUs (Intel Xeon).", "PBEsol+U search for the lowest filling of the orbitals (7 atoms, 32 k-points, spin-polarised, light settings): 18 s on 4 vCPUs (Intel Xeon).", "Together these used 34 vCPU-minutes."]}}